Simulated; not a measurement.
{"formula": "Ti2PdCu3Al2", "space_group": "P-4m2", "property": "orbital make-up of the electronic states", "method": {"name": "r²SCAN, with Löwdin's projections of the states", "program": "our DFT code", "known_error": "In our tests on 61 crystals, our DFT code and VASP agreed within 0.05 eV on a centre and 1 point on a share nine times in ten, but another choice of orbitals often changes a share by 10 to 60% of itself, and typically moves a centre by 0.1 eV, or by 0.3 for an early metal's d and 0.7 for a metal's p."}, "notes": ["Our DFT code projects the states on free atoms' orbitals, made orthogonal by Löwdin's method, and our own script averages over energy, so counts and shares are approximate.", "A shell's centre is the mean energy of the middle 80% of its filled states, over all its element's atoms, and its marks are the means around their 10% and 90% points. Its count includes its share of the bonds, so a formally empty shell has one too.", "Energies are from the Fermi level, and states are counted down to −12 eV, or −17 for Ti 3d and Al 3p. A shell may have gaps between its marks, so its centre is a mean and needn't be a level. Weight in a distant band can pull a mark far out, and the centre too.", "Densities of states are of both spins, and are converged to about 5%, except beside narrow peaks and in dips. Those at the Fermi level are averaged over about 0.1 eV, so beside a steep edge they take in its tail.", "The rest of the states lies in shells that aren't named, such as most elements' outer s, or in no orbital, as between the atoms. Most metals' empty p shells aren't projected on, so their neighbours' counts and shares take in part of that weight."], "structure": {"cell": {"a": 4.268, "c": 6.064}, "sites": [["Ti", "2g", 0, 0.5, 0.2577], ["Pd", "1a", 0, 0, 0], ["Cu", "1b", 0.5, 0.5, 0], ["Cu", "1c", 0.5, 0.5, 0.5], ["Cu", "1d", 0, 0, 0.5], ["Al", "2g", 0, 0.5, 0.7454]], "relaxed_in": "r²SCAN", "starting_structure": "a calculated one from the Open Quantum Materials Database"}, "values": {"filled_shells": {"Ti 3d": {"electrons_per_atom": 3.0, "centre_eV": -2.25, "lower_mark_eV": -5.3, "upper_mark_eV": -0.4}, "Pd 4d": {"electrons_per_atom": 9.3, "centre_eV": -4.25, "lower_mark_eV": -5.6, "upper_mark_eV": -2.4}, "Cu 3d": {"electrons_per_atom": 9.7, "centre_eV": -3.79, "lower_mark_eV": -4.7, "upper_mark_eV": -2.7}, "Al 3p": {"electrons_per_atom": 2.8, "centre_eV": -3.49, "lower_mark_eV": -6.4, "upper_mark_eV": -0.9}}, "states_at_the_fermi_level_per_eV_per_atom": 0.3, "mean_states_per_eV_per_atom_in_ranges_from_the_fermi_level": {"−1.5 to 0 eV": 0.5, "−0.3 to 0 eV": 0.29, "0 to 0.3 eV": 0.35, "0 to 1.5 eV": 0.87}, "shares_at_the_fermi_level_percent": {"Ti 3d": 59, "Al 3p": 14, "Cu 3d": 9, "Pd 4d": 6, "the rest": 13}, "states_at_the_fermi_level_per_eV_per_atom_of_its_element": {"Ti 3d": 0.71, "Pd 4d": 0.14, "Cu 3d": 0.069, "Al 3p": 0.17}}, "ground_state": {"method": "r²SCAN", "program": "our DFT code", "energy_above_hull_meV_per_atom": 0, "magnetic_order": "none"}, "notes_on_the_results": {"notes": ["Within 1.5 eV of the Fermi level the density of states, per eV and atom and averaged over about 0.1 eV, is highest (1.78) at +0.95 eV. It stays above half of that from +0.73 to +1.38 eV. Within 1.5 eV of the Fermi level it is lowest (0.28) at −0.10 eV."]}, "run_times": {"this_property": ["Our DFT code, r²SCAN single point with density of states (8 atoms, 384 k-points, 2,475-point k-mesh for the density of states): 43 s on 4 vCPUs (AMD EPYC)."]}}